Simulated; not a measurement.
{"material": "amorphous SiO₂/largely crystalline HfO₂ with an oxide layer of 50% Ca and 50% Mg, at 10.9×10¹⁴ cations/cm²", "family": "thinner and thicker dipole layers between amorphous silica and largely crystalline hafnia", "design": {"dopant": "Ca", "codopant": "Mg", "share": 50, "cations": 12}, "added_cations_1e14_per_cm2": {"Ca": 5.44, "Mg": 5.44}, "method": "Learned potentials made this structure. NEP89 quenched the two films, and PET-MAD relaxed them, and then, with every mass set to 25 u, melted the middle of the stack at 5000 K, held it at 3200 K for 4.5 ps, cooled it to 1400 K in 9 ps and then to 100 K, and relaxed it. r²SCAN at 500 eV (PAW, Γ point, dipole correction) then relaxed it for up to 12 steps, towards 0.12 eV/Å. Atoms tagged 0 stayed where the potentials put them, and those tagged 2 moved as one body. The undoped stacks' and crystalline oxides' values were calculated beforehand in the DFT code, with the same PAW files. A threshold shift is the vacuum step of a blank, which is the same stack with a layer of HfO₂, less this stack's. The blank's layer has as many cations as this one. What HSE06 adds to the blank is taken from a blank with eight. No cell was tested for whether bonds still join the silica to the hafnia.", "check_against_measurements": "At this dose the method failed its check. With La, Al and Y, mean shifts from the blank were 0.37 V off, where predicting no shift gives 0.29, though the three came out in the measured order. From the stack with no layer, which wasn't the check's zero, they were 0.20 V off. The measured values were interpolated or scaled from other doses, and the other elements and quantities are unchecked at this one. No measured shift was compared for Ca. Measured with Mg alone, in other stacks: −0.2 V (Ritzenthaler et al., ICICDT 2015) and −0.5 V (Sato et al., VLSI Symposium 2008), both at unknown doses.", "limits": "There is no silicon channel, gate metal or fixed charge, and the layer was put at the interface by hand. The potentials have no explicit long-range electrostatics. PET-MAD's energies favour large dipoles more than r²SCAN's do, so it probably exaggerates differences between layers. The slab's free faces can set its gap. The melt's height is fixed by an assumed volume for each oxide, which the added thickness mostly repeats.", "note": "This is one small glass. Its step scatters from glass to glass by 0.6 to 1.2 V, depending on the layer, so only the mean of many is a prediction. A state's shares are as the DFT code divides it among the atoms, and another division would give other shares.", "zero_of_the_shifts": "The blank only adds HfO₂ to HfO₂, which should shift nothing, yet its vacuum step lies 0.41 ± 0.05 V from that of the stack with no layer, for an unknown cause. So the zero of these shifts is unsure by about that much, and those from the blank were mostly more negative than the measured ones.", "threshold_shift_of_all_cells_V": {"mean": -1.0, "standard_error": 0.08, "cells": 127, "mean_from_the_stack_with_no_layer": -0.579}, "r2SCAN": {"vacuum_step_hafnia_less_silica_eV": -1.056, "slab_gap_eV": 3.488, "highest_filled_state_shares": {"Si": 0.03, "O": 0.95, "Hf": 0.0, "Ca": 0.02, "Mg": 0.0}, "lowest_empty_state_shares": {"Si": 0.0, "O": 0.4, "Hf": 0.58, "Ca": 0.0, "Mg": 0.01}, "threshold_shift_V": -0.467, "largest_force_left_eV_per_angstrom": 0.099, "dopants": {"Ca": {"effective_coordination_number": 4.07, "oxygen_bond_angstrom": 2.284, "share_of_its_oxygens_on_Si": 0.81, "share_of_its_oxygens_on_Hf": 0.31}, "Mg": {"effective_coordination_number": 4.34, "oxygen_bond_angstrom": 2.012, "share_of_its_oxygens_on_Si": 0.59, "share_of_its_oxygens_on_Hf": 0.59}}, "Si_O_Si_bridges": 37, "oxygens_on_one_Si": 22, "O_O_bonds": 0}, "structure_from_the_learned_potentials": {"cell_angstrom": [10.5, 10.5, 29.0], "elements": "Si O O O O O O O O O Si Si O Si O O O O O Si O O Si Si Si O O Si O O O O O Si Si Si Si O O O Si O Si O O Si O Si O O O O O O O Si Si O O Si O Si Si O O Si O O O O O Si Hf Hf O Hf Hf O O O Hf O Hf O O O O O O O O O O O Hf Hf O O O O O O O O O O O Hf O O O Hf O Hf Hf O Hf O O Hf O Hf Hf O O Hf O O Hf O O Hf Hf O Hf O O O Hf O Hf O O Hf O Ca Mg Ca O Ca O O Mg Mg O Mg O O O O Ca Ca O Mg O Ca O Mg", "tags": "010010000000111110100001100110100011110101010110101010110010011000011110111212122212222222211122112221121221121212111212122211122111212111121221111111111111111111111111", "positions_angstrom": [[1.001, 0.464, 6.228], [0.637, 8.945, 9.79], [0.733, 9.462, 5.602], [10.414, 1.648, 5.887], [5.518, 3.527, 14.537], [9.079, 9.995, 8.566], [3.467, 5.588, 7.441], [7.79, 6.24, 5.24], [2.524, 7.428, 5.615], [0.857, 7.606, 7.553], [3.625, 1.691, 6.692], [9.263, 5.832, 5.823], [6.832, 5.64, 14.893], [7.435, 7.207, 14.528], [7.142, 2.064, 15.809], [5.235, 0.665, 14.501], [4.667, 9.558, 9.805], [1.061, 4.887, 7.79], [0.205, 0.663, 12.986], [0.24, 6.236, 8.183], [2.949, 3.075, 7.179], [9.174, 3.035, 7.92], [0.988, 7.881, 5.951], [5.899, 4.96, 13.654], [2.672, 3.547, 11.153], [4.939, 6.402, 5.292], [7.831, 2.153, 5.862], [1.164, 0.762, 11.612], [0.453, 6.245, 9.82], [4.55, 7.909, 7.372], [3.988, 3.378, 12.043], [6.599, 3.22, 7.92], [0.977, 0.293, 7.834], [2.572, 4.368, 8.053], [6.22, 1.966, 14.447], [0.086, 10.229, 9.112], [0.985, 6.148, 11.4], [7.216, 9.069, 10.454], [10.41, 6.859, 5.231], [6.616, 8.371, 15.339], [3.802, 6.824, 6.407], [7.654, 2.4, 10.19], [9.294, 2.764, 6.296], [8.057, 4.823, 9.55], [5.089, 1.95, 6.024], [5.657, 8.532, 10.688], [2.874, 3.988, 9.597], [7.906, 3.385, 8.897], [1.72, 4.71, 11.809], [3.947, 0.714, 7.926], [1.704, 2.277, 11.462], [9.305, 6.053, 7.447], [0.007, 0.797, 10.417], [6.349, 5.993, 7.402], [10.174, 6.182, 12.321], [0.283, 3.368, 15.847], [7.565, 9.588, 8.896], [6.233, 4.165, 5.466], [2.382, 10.264, 11.677], [6.339, 5.727, 5.796], [6.504, 0.295, 8.67], [4.998, 0.554, 9.159], [10.472, 0.758, 14.619], [2.498, 0.951, 5.78], [7.126, 8.416, 7.877], [6.422, 2.822, 6.333], [9.533, 4.225, 5.571], [6.839, 1.862, 12.948], [5.63, 7.179, 9.735], [2.158, 7.186, 11.781], [4.895, 1.561, 10.378], [5.906, 7.376, 8.107], [2.346, 1.785, 17.115], [8.61, 4.492, 19.452], [5.933, 3.317, 17.824], [8.768, 7.117, 23.341], [5.41, 9.434, 19.132], [1.764, 8.371, 21.756], [3.574, 9.648, 20.087], [1.767, 0.396, 21.951], [3.517, 9.783, 22.24], [5.266, 8.371, 21.758], [2.155, 5.039, 18.833], [0.02, 5.967, 23.764], [3.516, 3.16, 23.711], [8.767, 5.644, 21.955], [0.017, 8.407, 23.713], [5.265, 3.121, 21.755], [7.013, 3.159, 23.711], [7.016, 8.41, 23.716], [3.518, 0.72, 23.765], [10.422, 9.34, 19.97], [3.864, 4.796, 20.097], [9.115, 8.406, 17.544], [3.517, 4.532, 22.24], [0.017, 9.782, 22.243], [0.337, 2.853, 17.387], [7.432, 7.34, 12.975], [0.017, 3.159, 23.709], [7.016, 0.72, 23.769], [1.767, 3.122, 21.755], [7.211, 9.843, 20.125], [6.678, 4.588, 12.317], [3.518, 5.969, 23.767], [3.859, 0.677, 16.743], [8.766, 8.371, 21.758], [5.269, 0.396, 21.951], [4.836, 9.615, 15.962], [2.355, 6.899, 19.517], [5.266, 5.646, 21.952], [9.149, 6.5, 19.206], [7.016, 9.782, 22.245], [8.308, 2.57, 19.07], [1.768, 7.116, 23.338], [4.94, 3.084, 19.481], [1.408, 8.509, 17.466], [7.118, 1.512, 17.878], [8.766, 0.395, 21.956], [5.548, 1.173, 19.234], [5.267, 1.867, 23.338], [3.048, 2.967, 18.605], [8.767, 1.868, 23.34], [5.266, 7.117, 23.341], [7.015, 5.97, 23.765], [1.35, 0.498, 18.382], [0.053, 10.003, 17.174], [4.237, 8.519, 17.614], [0.017, 0.72, 23.765], [1.768, 1.869, 23.338], [3.589, 8.407, 15.022], [0.915, 5.962, 17.456], [1.875, 8.753, 19.524], [7.015, 4.533, 22.24], [6.472, 7.649, 19.254], [0.018, 4.533, 22.239], [1.905, 6.431, 14.753], [6.708, 4.652, 20.136], [8.25, 4.871, 17.475], [8.508, 8.366, 19.592], [1.77, 5.647, 21.948], [9.531, 6.345, 17.103], [3.513, 8.41, 23.71], [8.766, 3.121, 21.756], [2.65, 7.161, 16.492], [9.461, 10.14, 15.21], [8.813, 1.909, 11.892], [7.947, 9.426, 16.288], [2.939, 4.414, 14.025], [1.194, 0.488, 15.676], [8.087, 6.146, 11.241], [8.924, 0.468, 17.753], [6.41, 10.084, 17.359], [6.801, 4.163, 16.301], [10.498, 6.247, 14.214], [8.959, 7.128, 15.223], [5.978, 3.0, 11.294], [9.998, 2.307, 14.805], [3.432, 5.566, 17.348], [4.566, 5.828, 13.587], [4.881, 8.533, 12.071], [4.431, 0.41, 12.32], [2.635, 8.53, 10.128], [10.127, 4.79, 15.492], [5.383, 6.201, 19.995], [1.902, 3.144, 15.519], [10.386, 1.88, 19.523], [0.104, 4.286, 19.974], [3.507, 7.442, 13.274]]}, "structure_after_r2SCAN": {"cell_angstrom": [10.5, 10.5, 29.0], "elements": "Si O O O O O O O O O Si Si O Si O O O O O Si O O Si Si Si O O Si O O O O O Si Si Si Si O O O Si O Si O O Si O Si O O O O O O O Si Si O O Si O Si Si O O Si O O O O O Si Hf Hf O Hf Hf O O O Hf O Hf O O O O O O O O O O O Hf Hf O O O O O O O O O O O Hf O O O Hf O Hf Hf O Hf O O Hf O Hf Hf O O Hf O O Hf O O Hf Hf O Hf O O O Hf O Hf O O Hf O Ca Mg Ca O Ca O O Mg Mg O Mg O O O O Ca Ca O Mg O Ca O Mg", "tags": "010010000000111110100001100110100011110101010110101010110010011000011110111212122212222222211122112221121221121212111212122211122111212111121221111111111111111111111111", "positions_angstrom": [[1.001, 0.464, 6.228], [0.578, 8.992, 9.828], [0.733, 9.462, 5.602], [10.414, 1.648, 5.887], [5.501, 3.738, 14.381], [9.079, 9.995, 8.566], [3.467, 5.588, 7.441], [7.79, 6.24, 5.24], [2.524, 7.428, 5.615], [0.857, 7.606, 7.553], [3.625, 1.691, 6.692], [9.263, 5.832, 5.823], [6.762, 5.88, 14.675], [7.348, 7.433, 14.279], [7.086, 2.234, 15.646], [5.147, 0.901, 14.336], [4.684, 9.61, 9.831], [1.061, 4.887, 7.79], [0.156, 0.682, 12.804], [0.24, 6.236, 8.183], [2.949, 3.075, 7.179], [9.174, 3.035, 7.92], [0.988, 7.881, 5.951], [5.858, 5.154, 13.447], [2.669, 3.628, 11.159], [4.939, 6.402, 5.292], [7.831, 2.153, 5.862], [1.163, 0.834, 11.485], [0.406, 6.264, 9.787], [4.55, 7.909, 7.372], [4.003, 3.482, 12.016], [6.599, 3.22, 7.92], [0.977, 0.293, 7.834], [2.572, 4.368, 8.053], [6.172, 2.168, 14.286], [0.066, 10.269, 9.104], [0.989, 6.228, 11.33], [7.226, 9.07, 10.437], [10.41, 6.859, 5.231], [6.512, 8.601, 15.072], [3.802, 6.824, 6.407], [7.662, 2.407, 10.172], [9.294, 2.764, 6.296], [8.075, 4.827, 9.53], [5.089, 1.95, 6.024], [5.671, 8.56, 10.718], [2.869, 4.036, 9.597], [7.906, 3.385, 8.897], [1.691, 4.79, 11.792], [3.947, 0.714, 7.926], [1.72, 2.35, 11.479], [9.305, 6.053, 7.447], [0.042, 0.944, 10.278], [6.349, 5.993, 7.402], [10.158, 6.321, 12.209], [0.13, 3.53, 15.562], [7.565, 9.588, 8.896], [6.233, 4.165, 5.466], [2.374, 10.328, 11.503], [6.339, 5.727, 5.796], [6.504, 0.295, 8.67], [5.009, 0.583, 9.148], [10.381, 0.912, 14.39], [2.498, 0.951, 5.78], [7.126, 8.416, 7.877], [6.422, 2.822, 6.333], [9.533, 4.225, 5.571], [6.86, 2.042, 12.839], [5.616, 7.214, 9.736], [2.187, 7.258, 11.574], [4.884, 1.652, 10.308], [5.906, 7.376, 8.107], [2.198, 1.976, 16.88], [8.445, 4.775, 19.18], [5.776, 3.552, 17.552], [8.592, 7.444, 23.012], [5.223, 9.704, 18.879], [1.588, 8.698, 21.428], [3.386, 9.958, 19.785], [1.591, 0.723, 21.623], [3.34, 10.11, 21.912], [5.09, 8.698, 21.43], [1.977, 5.278, 18.57], [-0.156, 6.294, 23.436], [3.34, 3.487, 23.383], [8.591, 5.971, 21.626], [-0.159, 8.734, 23.385], [5.089, 3.447, 21.427], [6.837, 3.486, 23.382], [6.84, 8.736, 23.388], [3.342, 1.047, 23.436], [10.248, 9.607, 19.635], [3.692, 5.081, 19.791], [8.936, 8.642, 17.249], [3.341, 4.859, 21.912], [-0.159, 10.109, 21.914], [0.11, 2.955, 17.077], [7.34, 7.524, 12.718], [-0.159, 3.486, 23.381], [6.84, 1.047, 23.441], [1.591, 3.449, 21.427], [7.036, 10.164, 19.809], [6.677, 4.74, 12.149], [3.341, 6.296, 23.439], [3.703, 0.862, 16.524], [8.59, 8.698, 21.43], [5.093, 0.722, 21.622], [4.708, 9.828, 15.719], [2.245, 7.182, 19.155], [5.09, 5.973, 21.623], [8.976, 6.786, 18.929], [6.84, 10.109, 21.916], [8.164, 2.85, 18.809], [1.592, 7.443, 23.01], [4.75, 3.351, 19.182], [1.202, 8.735, 17.187], [6.966, 1.737, 17.694], [8.59, 0.722, 21.627], [5.342, 1.443, 18.978], [5.091, 2.194, 23.01], [2.842, 3.218, 18.344], [8.59, 2.194, 23.012], [5.09, 7.444, 23.012], [6.839, 6.297, 23.436], [1.218, 0.711, 18.159], [-0.128, 10.243, 16.963], [4.076, 8.723, 17.375], [-0.159, 1.046, 23.437], [1.592, 2.196, 23.01], [3.454, 8.643, 14.803], [0.763, 6.188, 17.189], [1.711, 9.033, 19.223], [6.839, 4.86, 21.912], [6.316, 7.931, 18.985], [-0.158, 4.859, 21.911], [1.856, 6.644, 14.543], [6.533, 4.949, 19.817], [8.118, 5.126, 17.215], [8.33, 8.665, 19.27], [1.593, 5.974, 21.62], [9.39, 6.603, 16.852], [3.337, 8.737, 23.382], [8.59, 3.448, 21.428], [2.533, 7.408, 16.304], [9.32, 10.373, 15.014], [8.892, 2.232, 11.896], [7.782, 9.711, 16.035], [2.941, 4.63, 13.996], [1.074, 0.682, 15.468], [8.126, 6.294, 11.082], [8.738, 0.654, 17.593], [6.241, 10.313, 17.119], [6.707, 4.388, 16.069], [10.455, 6.446, 14.066], [8.872, 7.359, 14.96], [5.976, 3.086, 11.207], [9.915, 2.484, 14.44], [3.282, 5.745, 17.052], [4.522, 6.006, 13.37], [4.858, 8.644, 12.072], [4.38, 0.486, 12.196], [2.62, 8.604, 9.914], [9.986, 4.958, 15.244], [5.199, 6.472, 19.637], [1.759, 3.324, 15.299], [10.24, 2.151, 19.243], [-0.031, 4.586, 19.644], [3.417, 7.599, 13.114]]}, "run_times": ["melt and quench of 2 cells with the learned potential PET-MAD, 64 runs (168 atoms): 3,122 to 6,261 s each on 4 vCPUs (AMD EPYC, Intel Xeon).", "r²SCAN relaxation, 127 runs (168 atoms): 114 to 1,164 s each on 16 vCPUs (AMD EPYC, Intel Xeon).", "HSE06 single point, 4 runs (168 atoms): 612 to 856 s each on 16 vCPUs (AMD EPYC, Intel Xeon)."]}